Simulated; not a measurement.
{"formula": "Cu2(SO4)3", "space_group": "C2/c", "property": "band gap", "method": {"name": "HSE06, without phonons or spin–orbit coupling, but for the values that name the coupling", "program": "dft", "known_error": "In our one test on a compound with trivalent Cu, Ag or Au, the mixed-valent AgO, HSE06's gap was a few tenths of an eV narrower than the measured one, though it often overstates other metals' gaps between d levels."}, "notes": ["If this gap lies between the filled and the empty d levels of Cu, HSE06 may overstate it, since in pyrite it sets such levels over 1 eV farther apart than GW does (Zhang and Jiang, 2021, Front. Chem. 9, 747972).", "Coordinates of k are in the reciprocal axes of the conventional cell."], "structure": {"cell": {"a": 13.57, "b": 8.125, "c": 9.406, "beta": 124.6}, "sites": [["Cu", "8f", 0.1168, 0.2457, 0.043], ["S", "4e", 0, 0.4857, 0.25], ["S", "8f", 0.1421, 0.1046, 0.6568], ["O", "8f", 0.0193, 0.1308, 0.6201], ["O", "8f", 0.0588, 0.3932, 0.187], ["O", "8f", 0.0992, 0.4088, 0.891], ["O", "8f", 0.1543, 0.1567, 0.5235], ["O", "8f", 0.1677, 0.0755, 0.2037], ["O", "8f", 0.2213, 0.1873, 0.8283]], "relaxed_in": "r²SCAN", "starting_structure": "a calculated one from the Alexandria database"}, "values": {"band_gap_eV": 1.49, "gap_type": "indirect", "valence_top_at": "zone-boundary point k = (0.5, 0.5, 0)", "conduction_bottom_at": "zone-boundary point k = (1, 0, 0)", "least_direct_gap_eV": 1.55, "least_direct_gap_at": "zone-boundary point k = (1, 0, 0)", "band_gap_with_spin_orbit_eV": 1.49}, "ground_state": {"method": "r²SCAN", "program": "dft", "energy_above_hull_meV_per_atom": 94, "band_gap_eV": 0.67, "magnetic_order": "none"}, "notes_on_the_results": {"notes": ["Spin–orbit coupling doesn't change the gap in r²SCAN on this structure, and so is taken not to change HSE06's.", "In hindsight, the test on AgO probably shows no error of HSE06's.", "The remaining notes are on the crystal's structure and ground state.", "Another structure of this formula, one from the Materials Project in space group R-3, lies 56 meV per atom below the crystal."]}, "run_times": {"this_property": ["HSE06 single point with band energies (34 atoms, 45 k-points, bands at 12 k-points): 97 s on 32 vCPUs (Intel Xeon).", "r²SCAN+SOC single point with band energies (34 atoms, 45 k-points, with a search for the band edges over many further k-points): 67 s on 16 vCPUs (Intel Xeon).", "Together these used 70 vCPU-minutes.", "Of these, the runs added for a study of the band edges with spin–orbit coupling (methods run: r²SCAN+SOC) used 18 vCPU-minutes.", "A calculation may also rest on runs that weren't added for it."]}}